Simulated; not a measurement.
{"series": "A metal's adatom takes a ligand from the terrace and desorbs (the metal and its face: Nb on Nb(110); the element that it takes: Cl; the atoms of that element that it already has: 2; its other ligands, which are O atoms: 0)", "what_changes": "the atoms of that element on the cell's terrace", "about": "These values are gathered from the members' own records, and the series may have further members that aren't given here. A pair of members is compared in the methods that have both. The methods disagree on it if two put it in opposite orders, each by more than any stated margin, and it's otherwise too close to tell if one is within that margin. Signs are counted likewise. A percentage is null where the mean size is within the margin. Agreement between methods doesn't show that they're right.", "quantities": [{"quantity": "the barrier to the ligand's uptake, from the lowest earlier minimum, in eV", "methods_and_checks": ["Plane-wave PAW DFT on slabs in the DFT code, with no zero-point terms. A learned potential proposed the structures, r²SCAN+rVV10 converged them, and any other method is a single point on those. This sort of step hasn't been checked against measurements. In a related check of 14 measured bonds of H, O, Cl and I atoms to metals, r²SCAN+rVV10 overbound by a mean 12% (28% in the four with a halogen), where RPBE erred by 5%. RPBE has no dispersion term, so can put a state that dispersion binds, as it does a large adsorbed molecule, far too high. The methods' agreement is therefore also counted without it. Each member's path starts from just one arrangement. So a difference of several tenths of an eV, or as much as a barrier itself, may only reflect the side from which the ligand comes, or a missed path."], "members": [{"member": "1", "note": "Its own record lists a doubt. One of its adsorbed product's ligands still sits in a hollow of the terrace.", "r²SCAN+rVV10": 0.52, "rev-vdW-DF2": 0.46, "RPBE": 0.54}, {"member": "4", "note": "Its own record lists a doubt. One of its adsorbed product's ligands still sits in a hollow of the terrace. The barrier's saddle is that of the approach across the terrace, with the new bond's atoms still 4.3 Å apart. The new bond forms over another saddle than the barrier's, which r²SCAN+rVV10 puts at +0.58 eV from the surface before the step.", "r²SCAN+rVV10": 0.58, "rev-vdW-DF2": 0.49, "RPBE": 0.46}, {"member": "6", "note": "Its own record lists a doubt. One of its adsorbed product's ligands still sits in a hollow of the terrace. The barrier's saddle is that of the approach across the terrace, with the new bond's atoms still 4.2 Å apart. The new bond forms over another saddle than the barrier's, which r²SCAN+rVV10 puts at +0.23 eV from the surface before the step.", "r²SCAN+rVV10": 0.27, "rev-vdW-DF2": 0.27, "RPBE": 0.29}], "agreement": {"margin": 0.03, "all methods but RPBE": {"on_each_member's_sign": {"agree": 3, "disagree": 0}, "on_each_pair's_order": {"agree": 2, "disagree": 0, "too_close_to_tell": 1}}, "all methods": {"on_each_member's_sign": {"agree": 3, "disagree": 0}, "on_each_pair's_order": {"agree": 2, "disagree": 1}}, "rev-vdW-DF2 against r²SCAN+rVV10": {"on_each_member's_sign": {"agree": 3, "disagree": 0}, "on_each_pair's_order": {"agree": 2, "disagree": 0, "too_close_to_tell": 1}, "mean_difference": -0.05, "mean_absolute_difference_as_percent_of_the_mean_size": 10.9, "mean_absolute_difference_in_changes_between_members_as_percent_of_their_mean_size": 29.0}, "RPBE against r²SCAN+rVV10": {"on_each_member's_sign": {"agree": 3, "disagree": 0}, "on_each_pair's_order": {"agree": 2, "disagree": 1}, "mean_difference": -0.0267, "mean_absolute_difference_as_percent_of_the_mean_size": 11.7, "mean_absolute_difference_in_changes_between_members_as_percent_of_their_mean_size": 45.2}}}, {"quantity": "the reaction energy of the ligand's uptake, to the lowest adsorbed product found, in eV", "methods_and_checks": ["Plane-wave PAW DFT on slabs in the DFT code, with no zero-point terms. A learned potential proposed the structures, r²SCAN+rVV10 converged them, and any other method is a single point on those. This sort of step hasn't been checked against measurements. In a related check of 14 measured bonds of H, O, Cl and I atoms to metals, r²SCAN+rVV10 overbound by a mean 12% (28% in the four with a halogen), where RPBE erred by 5%. RPBE has no dispersion term, so can put a state that dispersion binds, as it does a large adsorbed molecule, far too high. The methods' agreement is therefore also counted without it."], "members": [{"member": "1", "note": "Its own record lists a doubt. One of its adsorbed product's ligands still sits in a hollow of the terrace.", "r²SCAN+rVV10": 0.4, "rev-vdW-DF2": 0.36, "RPBE": 0.47}, {"member": "4", "note": "Its own record lists a doubt. One of its adsorbed product's ligands still sits in a hollow of the terrace.", "r²SCAN+rVV10": 0.46, "rev-vdW-DF2": 0.37, "RPBE": 0.37}, {"member": "6", "note": "Its own record lists a doubt. One of its adsorbed product's ligands still sits in a hollow of the terrace.", "r²SCAN+rVV10": 0.12, "rev-vdW-DF2": 0.12, "RPBE": 0.15}], "agreement": {"margin": 0.03, "all methods but RPBE": {"on_each_member's_sign": {"agree": 3, "disagree": 0}, "on_each_pair's_order": {"agree": 2, "disagree": 0, "too_close_to_tell": 1}}, "all methods": {"on_each_member's_sign": {"agree": 3, "disagree": 0}, "on_each_pair's_order": {"agree": 2, "disagree": 1}}, "rev-vdW-DF2 against r²SCAN+rVV10": {"on_each_member's_sign": {"agree": 3, "disagree": 0}, "on_each_pair's_order": {"agree": 2, "disagree": 0, "too_close_to_tell": 1}, "mean_difference": -0.0433, "mean_absolute_difference_as_percent_of_the_mean_size": 13.3, "mean_absolute_difference_in_changes_between_members_as_percent_of_their_mean_size": 26.5}, "RPBE against r²SCAN+rVV10": {"on_each_member's_sign": {"agree": 3, "disagree": 0}, "on_each_pair's_order": {"agree": 2, "disagree": 1}, "mean_difference": 0.00333, "mean_absolute_difference_as_percent_of_the_mean_size": 19.4, "mean_absolute_difference_in_changes_between_members_as_percent_of_their_mean_size": 47.1}}}, {"quantity": "the desorption energy of the lowest adsorbed product found, in eV", "methods_and_checks": ["Plane-wave PAW DFT on slabs in the DFT code, with no zero-point terms. A learned potential proposed the structures, r²SCAN+rVV10 converged them, and any other method is a single point on those. This sort of step hasn't been checked against measurements. In a related check of 14 measured bonds of H, O, Cl and I atoms to metals, r²SCAN+rVV10 overbound by a mean 12% (28% in the four with a halogen), where RPBE erred by 5%. RPBE has no dispersion term, so can put a state that dispersion binds, as it does a large adsorbed molecule, far too high. The methods' agreement is therefore also counted without it."], "members": [{"member": "1", "note": "Its own record lists a doubt. One of its adsorbed product's ligands still sits in a hollow of the terrace.", "r²SCAN+rVV10": 5.66, "rev-vdW-DF2": 5.32, "RPBE": 3.37}, {"member": "4", "note": "Its own record lists a doubt. One of its adsorbed product's ligands still sits in a hollow of the terrace.", "r²SCAN+rVV10": 5.32, "rev-vdW-DF2": 5.05, "RPBE": 3.07}, {"member": "6", "note": "Its own record lists a doubt. One of its adsorbed product's ligands still sits in a hollow of the terrace.", "r²SCAN+rVV10": 5.17, "rev-vdW-DF2": 4.84, "RPBE": 2.7}], "agreement": {"margin": 0.03, "all methods but RPBE": {"on_each_member's_sign": {"agree": 3, "disagree": 0}, "on_each_pair's_order": {"agree": 3, "disagree": 0}}, "all methods": {"on_each_member's_sign": {"agree": 3, "disagree": 0}, "on_each_pair's_order": {"agree": 3, "disagree": 0}}, "rev-vdW-DF2 against r²SCAN+rVV10": {"on_each_member's_sign": {"agree": 3, "disagree": 0}, "on_each_pair's_order": {"agree": 3, "disagree": 0}, "mean_difference": -0.313, "mean_absolute_difference_as_percent_of_the_mean_size": 5.8, "mean_absolute_difference_in_changes_between_members_as_percent_of_their_mean_size": 14.3}, "RPBE against r²SCAN+rVV10": {"on_each_member's_sign": {"agree": 3, "disagree": 0}, "on_each_pair's_order": {"agree": 3, "disagree": 0}, "mean_difference": -2.34, "mean_absolute_difference_as_percent_of_the_mean_size": 43.4, "mean_absolute_difference_in_changes_between_members_as_percent_of_their_mean_size": 44.9}}}, {"quantity": "the reaction energy, to the product in the gas, in eV", "methods_and_checks": ["Plane-wave PAW DFT on slabs in the DFT code, with no zero-point terms. A learned potential proposed the structures, r²SCAN+rVV10 converged them, and any other method is a single point on those. This sort of step hasn't been checked against measurements. In a related check of 14 measured bonds of H, O, Cl and I atoms to metals, r²SCAN+rVV10 overbound by a mean 12% (28% in the four with a halogen), where RPBE erred by 5%. RPBE has no dispersion term, so can put a state that dispersion binds, as it does a large adsorbed molecule, far too high. The methods' agreement is therefore also counted without it."], "members": [{"member": "1", "note": "Its own record lists a doubt. One of its adsorbed product's ligands still sits in a hollow of the terrace.", "r²SCAN+rVV10": 6.06, "rev-vdW-DF2": 5.69, "RPBE": 3.84}, {"member": "4", "note": "Its own record lists a doubt. One of its adsorbed product's ligands still sits in a hollow of the terrace.", "r²SCAN+rVV10": 5.78, "rev-vdW-DF2": 5.42, "RPBE": 3.44}, {"member": "6", "note": "Its own record lists a doubt. One of its adsorbed product's ligands still sits in a hollow of the terrace.", "r²SCAN+rVV10": 5.29, "rev-vdW-DF2": 4.96, "RPBE": 2.85}], "agreement": {"margin": 0.03, "all methods but RPBE": {"on_each_member's_sign": {"agree": 3, "disagree": 0}, "on_each_pair's_order": {"agree": 3, "disagree": 0}}, "all methods": {"on_each_member's_sign": {"agree": 3, "disagree": 0}, "on_each_pair's_order": {"agree": 3, "disagree": 0}}, "rev-vdW-DF2 against r²SCAN+rVV10": {"on_each_member's_sign": {"agree": 3, "disagree": 0}, "on_each_pair's_order": {"agree": 3, "disagree": 0}, "mean_difference": -0.353, "mean_absolute_difference_as_percent_of_the_mean_size": 6.2, "mean_absolute_difference_in_changes_between_members_as_percent_of_their_mean_size": 5.2}, "RPBE against r²SCAN+rVV10": {"on_each_member's_sign": {"agree": 3, "disagree": 0}, "on_each_pair's_order": {"agree": 3, "disagree": 0}, "mean_difference": -2.33, "mean_absolute_difference_as_percent_of_the_mean_size": 40.9, "mean_absolute_difference_in_changes_between_members_as_percent_of_their_mean_size": 28.6}}}]}